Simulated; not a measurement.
{"formula": "TiNi", "space_group": "Cmcm", "property": "dilute substitutional solute", "of": {"solute": "As"}, "method": {"name": "r²SCAN supercell, relaxed in a fixed cell and corrected for its strain", "program": "dft", "known_error": "In pure non-magnetic metals, plain r²SCAN missed 22 measured heats of solution by 0.13 eV on average and up to 0.5, 32 changes of volume by 0.6 Å³ and up to 3.8, with transition metals' the worst, and 18 bindings with a vacancy by 0.07 eV and up to 0.2, and all three heats at saturation were 0.3 to 0.7 eV too high; no compound was checked."}, "notes": ["One atom of As took the place of one of Ni or Ti in a supercell of 48 atoms that repeats every 9.3 Å, and the atoms were relaxed in the fixed cell. Each of two unlike sites was calculated."], "values": {"replaces": "Ni", "heat_of_solution_from_its_element_eV": -1.3, "chemical_potential_of_the_replaced_atom_for_that_heat_from_its_element_eV": -0.76, "heat_of_solution_at_saturation_eV": 1.2, "change_of_volume_Å3_per_solute_atom": 5.0}, "structure": {"cell": {"a": 2.903, "b": 9.371, "c": 3.976}, "sites": [["Ti", "4c", 0, 0.1422, 0.25], ["Ni", "4c", 0, 0.4147, 0.25]], "relaxed_in": "r²SCAN", "starting_structure": "a measured one from the Crystallography Open Database"}, "ground_state": {"method": "r²SCAN", "program": "dft", "energy_above_hull_meV_per_atom": 0, "magnetic_order": "none"}, "notes_on_the_results": {"notes": ["Its heat of solution on Ni is −1.30 eV, counted from black As (space group Cmce, not its usual form), so dissolving it gives off heat. That is for the growth of the host that favours the solute most, with a chemical potential, counted from the element at 0 K, of −0.76 eV for Ni, in equilibrium with solid Ti₂Ni from the Materials Project. The heat would be 0.08 eV on Ti, in the growth that favours each. So those differences needn't be site preferences. The As prefers the site of Ni to that of Ti by 1.61 eV where the host is grown poorest in Ni, and the site of Ni to that of Ti by 1.15 eV where it is poorest in Ti. At saturation the heat on Ni is 1.20 eV, with chemical potentials, counted from the elements at 0 K, of −2.27 eV for As and −0.53 eV for Ni, in equilibrium with solid Ti₂As from OQMD and solid TiNi₃ from the Materials Project. That heat depends on how stable solid Ti₂As really is, for which only a predicted structure was used. The higher the heat at saturation, the less dissolves.", "With the As on Ni, relaxing moves the nearest atoms: 7 Ti by up to 0.15 Å outwards; 4 Ni by between 0.14 Å inwards and 0.05 Å outwards. The As ends 0.11 Å off the site, and as nearest neighbours has 4 Ni at 2.53 to 3.06 Å and 7 Ti at 2.59 to 2.68 Å. By the cell's stress and the host's bulk modulus, each atom of As would swell the crystal by 5.0 Å³, or 37% of a mean atom's volume. For the fixed cell's strain, 0.01 eV has been taken off its energy there. This state has no moments, and no run started with one on the solute.", "On Ti the As would change the volume by −2.0 Å³, and has 7 Ni at 2.46 to 2.64 Å and 2 Ti at 2.84 Å.", "No site between the atoms was calculated. Each cell was relaxed again after the As had been pushed 0.3 Å off its place, so that no symmetry could hold it. That gained no more than 0.02 eV. A lower form may still have been missed. Zero-point motion and the entropy of vibrations are left out.", "The remaining notes are on the crystal's structure and ground state.", "The crystal's relaxation began in space group P2_1/m with 4 atoms in the primitive cell, and ended within 0.03 Å of the higher symmetry of space group Cmcm."]}, "run_times": {"this_property": ["Choice of a supercell: 3 s on 16 vCPUs (AMD EPYC).", "r²SCAN single point, 3 runs (4 atoms, 2,592 k-points): 35 to 42 s each on 4 vCPUs (AMD EPYC), summing to 1.9 min.", "r²SCAN single point, 4 runs (48 atoms): from 93 s (3×3×3 k-mesh, spin-polarised) to 4.5 min (216 k-points) on 16 vCPUs (AMD EPYC), summing to 12 min.", "r²SCAN relaxation in a fixed cell, 6 runs (48 atoms, 3×3×3 k-mesh): from 58 s (5 steps) to 96 s (6 steps) on 16 vCPUs (AMD EPYC), summing to 7.2 min.", "Together these used 5.1 vCPU-hours.", "Its runs, timed or not, include those on the perfect crystal, but not any shared ones behind its elements' energies and its competing phases."]}}